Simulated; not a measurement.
{"formula": "SrCa2SnSe4", "space_group": "P2/m", "property": "refractive index and optical absorption", "method": {"name": "r²SCAN+rVV10 by independent particles, moved to HSE06's gap, without excitons, local fields, phonons or spin–orbit coupling", "program": "dft", "known_error": "In our tests on 54 crystals with direct gaps over 1.2 eV, it missed the refractive index measured below the gap by 3% on average, while Abbe numbers were about a quarter too high, and absorption near the edge was often only half the measured."}, "notes": ["The onsets share the error of HSE06's gap. In our tests on 150 semiconductors to which it gave 1 to 4 eV, HSE06 missed the measured gap by 0.3 eV on average, and was up to about 1 eV too narrow in ionic ones.", "Coordinates of k are in the reciprocal axes of the conventional cell.", "The remaining notes are on the crystal's structure and ground state.", "The gap in r²SCAN+rVV10 is typically 20 to 30% too narrow, by our tests."], "structure": {"cell": {"a": 7.366, "b": 4.256, "c": 7.42, "beta": 109.37}, "sites": [["Sr", "1a", 0, 0, 0], ["Ca", "1f", 0, 0.5, 0.5], ["Ca", "1g", 0.5, 0, 0.5], ["Sn", "1e", 0.5, 0.5, 0], ["Se", "2m", 0.2496, 0, 0.7401], ["Se", "2n", 0.2567, 0.5, 0.2617]], "relaxed_in": "r²SCAN+rVV10", "starting_structure": "a calculated one from the Alexandria database"}, "values": {"refractive_index_at_long_wavelengths": 2.61, "electronic_permittivity": 6.81, "refractive_index_at_589_nm": 2.87, "refractive_index_at_589_nm_by_polarisation": {"at 11° from a": 2.83, "along b": 2.88, "at 30° from c": 2.9}, "birefringence_at_long_wavelengths": 0.042, "birefringence_at_589_nm": 0.07, "abbe_number": null, "onset_of_direct_absorption_at_1_per_μm_eV": 2.5, "onset_above_band_gap_eV": 0.19, "onset_of_direct_absorption_at_10_per_μm_eV": 3.11, "direct_absorption_at_589_nm_per_μm": 0, "efficiency_of_an_ideal_solar_cell_0.5_μm_thick_by_direct_absorption_percent": 11.5}, "ground_state": {"method": "r²SCAN+rVV10", "program": "dft", "energy_above_hull_meV_per_atom": 42, "magnetic_order": "none"}, "notes_on_the_results": {"notes": ["Every transition is moved up by 0.29 eV, which makes the least direct gap 2.40 eV, as in HSE06. The band gap in HSE06 is 2.31 eV, and without phonons nothing is absorbed between the two.", "The transition across r²SCAN+rVV10's least direct gap, at the zone-boundary point k = (0, 0, 0.5), is allowed: its Kane energy 2|p|²/m is 1.27 eV, as a mean over polarisations.", "Some polarisation reaches 1 per μm at 2.43 eV, and at 2.77 eV all of them do, a spread of 0.33 eV. The first polarisation lies at 43° from c and the last at 35° from c, 78° apart.", "Up to 9 eV, the mean ε₂, smoothed, has a peak of 14 at 4.5 eV.", "The mean index rises by 0.2847 from 656 to 486 nm, for an Abbe number of 6.6, which doesn't count, since the crystal absorbs at or near those wavelengths.", "Sunlight (AM1.5G) offers 8.8 mA/cm² above the band gap of 2.31 eV, of which a film 500 nm thick on a mirror, with no reflection at its front, absorbs 6.2 by direct transitions. With only the radiative loss of a perfect absorber with that gap, a film's efficiency would be 11.5%."]}, "run_times": {"this_property": ["HSE06 single point with band energies (8 atoms, 48 k-points, bands at 4 k-points): 20 s on 16 vCPUs (AMD EPYC).", "r²SCAN+rVV10 single point with independent-particle optics, 2 runs (8 atoms, 80 k-points): 24 s (1 k-point for the optics, 31 empty bands) and 9.1 min (55 empty bands) on 4 vCPUs (AMD EPYC).", "Together these used 43 vCPU-minutes."]}}